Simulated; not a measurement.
{"formula": "TbO(OH)", "space_group": "P2_1/m", "property": "infrared spectrum", "method": {"name": "r²SCAN, from the harmonic vibrations at Γ and the Born charges", "program": "our DFT code", "known_error": "In our tests of r²SCAN on 200 measured infrared and Raman lines of 41 crystals, half of the frequencies were within 1.6% and nine in ten within 7%, soft ones worst, but no intensity was compared with a measurement; none of those tests used our PAW files with 4f in the core."}, "notes": ["By symmetry, the optical modes are 8Ag + 4Bg, seen in Raman spectra alone; and 3Au + 6Bu, seen in infrared spectra alone.", "Only a few kinds of bond are examined in naming a mode's motion, so it may also stretch others.", "The lines are at their harmonic, transverse frequencies. Stability away from Γ wasn't calculated. Intensities are areas, averaged over directions and for a mole of the formula as it's written. A relative one has the largest as 100, and is null where symmetry forbids the line. Brackets give the direction of the field that is absorbed. Only the main shares of the kinetic energy are given.", "Harmonic stretches of bonds to H lie several per cent above the real ones.", "The remaining notes are on the crystal's structure and ground state.", "Tb is calculated as trivalent, with its 4f electrons held in the core, so their moment and levels are left out. Its PAW file is pslibrary's, regenerated with an added f projector that was set by agreement with VASP.", "Tb's filled 4f level can really lie above the anions' bands, and narrow the gap greatly.", "The gap in r²SCAN is usually too narrow, unless a real 4f level lies inside it."], "caution": "Some of these results are doubtful; see the notes after them.", "values": {"infrared_active_lines": 9, "strongest_line_cm-1": 344, "its_intensity_km_per_mol": 591, "total_intensity_km_per_mol": 2338, "highest_polar_longitudinal_frequency_cm-1": 3812, "lines": [{"frequency_cm-1": 86, "symmetry": "Au (∥ b)", "relative_intensity": 92, "raman_active": false, "kinetic_energy": "H 72%, O 26%", "motion": "turns OH groups"}, {"frequency_cm-1": 127, "symmetry": "Bg", "relative_intensity": null, "raman_active": true, "kinetic_energy": "Tb 99%"}, {"frequency_cm-1": 142, "symmetry": "Ag", "relative_intensity": null, "raman_active": true, "kinetic_energy": "Tb 98%"}, {"frequency_cm-1": 203, "symmetry": "Ag", "relative_intensity": null, "raman_active": true, "kinetic_energy": "Tb 98%"}, {"frequency_cm-1": 228, "symmetry": "Au (∥ b)", "relative_intensity": 4, "raman_active": false, "kinetic_energy": "O 67%, H 26%", "motion": "shifts OH groups"}, {"frequency_cm-1": 259, "symmetry": "Ag", "relative_intensity": null, "raman_active": true, "kinetic_energy": "O 92%", "motion": "shifts OH groups"}, {"frequency_cm-1": 266, "symmetry": "Bu (⊥ b)", "relative_intensity": 13, "raman_active": false, "kinetic_energy": "O 87%", "motion": "shifts OH groups"}, {"frequency_cm-1": 268, "symmetry": "Bg", "relative_intensity": null, "raman_active": true, "kinetic_energy": "O 98%", "motion": "shifts OH groups"}, {"frequency_cm-1": 310, "symmetry": "Bu (⊥ b)", "relative_intensity": 68, "raman_active": false, "kinetic_energy": "O 82%, Tb 16%", "motion": "shifts OH groups"}, {"frequency_cm-1": 343, "symmetry": "Au (∥ b)", "relative_intensity": 53, "raman_active": false, "kinetic_energy": "O 91%", "motion": "stretches Tb–O"}, {"frequency_cm-1": 344, "symmetry": "Bu (⊥ b)", "relative_intensity": 100, "raman_active": false, "kinetic_energy": "O 89%", "motion": "stretches Tb–O"}, {"frequency_cm-1": 389, "symmetry": "Ag", "relative_intensity": null, "raman_active": true, "kinetic_energy": "O 95%", "motion": "shifts OH groups"}, {"frequency_cm-1": 421, "symmetry": "Ag", "relative_intensity": null, "raman_active": true, "kinetic_energy": "O 96%"}, {"frequency_cm-1": 450, "symmetry": "Bg", "relative_intensity": null, "raman_active": true, "kinetic_energy": "O 99%", "motion": "stretches Tb–O"}, {"frequency_cm-1": 461, "symmetry": "Bu (⊥ b)", "relative_intensity": 26, "raman_active": false, "kinetic_energy": "O 75%, H 25%"}, {"frequency_cm-1": 501, "symmetry": "Ag", "relative_intensity": null, "raman_active": true, "kinetic_energy": "O 99%", "motion": "stretches Tb–O"}, {"frequency_cm-1": 631, "symmetry": "Ag", "relative_intensity": null, "raman_active": true, "kinetic_energy": "H 89%", "motion": "turns OH groups"}, {"frequency_cm-1": 651, "symmetry": "Bu (⊥ b)", "relative_intensity": 20, "raman_active": false, "kinetic_energy": "H 72%, O 28%", "motion": "turns OH groups"}, {"frequency_cm-1": 795, "symmetry": "Bg", "relative_intensity": null, "raman_active": true, "kinetic_energy": "H 99%", "motion": "turns OH groups"}, {"frequency_cm-1": 3794, "symmetry": "Ag", "relative_intensity": null, "raman_active": true, "kinetic_energy": "H 94%", "motion": "stretches O–H"}, {"frequency_cm-1": 3807, "symmetry": "Bu (⊥ b)", "relative_intensity": 20, "raman_active": false, "kinetic_energy": "H 94%", "motion": "stretches O–H"}]}, "structure": {"cell": {"a": 4.314, "b": 3.661, "c": 6.001, "beta": 108.97}, "sites": [["Tb", "2e", 0.1668, 0.25, 0.3104], ["O", "2e", 0.7345, 0.25, 0.4508], ["O", "2e", 0.7489, 0.25, 0.9382], ["H", "2e", 0.5196, 0.25, 0.9221]], "relaxed_in": "r²SCAN", "starting_structure": "a calculated one from the Materials Project"}, "ground_state": {"method": "r²SCAN", "program": "our DFT code", "energy_above_hull_meV_per_atom": 0, "magnetic_order_without_4f_moments": "none"}, "notes_on_the_results": {"notes": ["The second strongest line, at 86 cm⁻¹, is 92% as strong as the strongest, so a small error could make them change places.", "The Born charges, as means over directions and each element's atoms, are 3.65 for Tb, −2.02 for O and 0.40 for H. A line's dipole needn't follow from the mean Born charges, since their principal values run from −2.85 to −1.21 for O.", "The polar mode at 86 cm⁻¹ is so soft that a small error in the forces would move it far."]}, "run_times": {"this_property": ["Our DFT code, r²SCAN DFPT Γ-point phonons, permittivity and Born charges with their ground state (8 atoms, 96 k-points, 128-point k-mesh for the field's response in a reduced basis, 384-point k-mesh for the sum of the electric susceptibility): 78 s on 16 vCPUs (AMD EPYC)."]}}